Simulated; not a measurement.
{"material": "amorphous SiO₂/largely crystalline HfO₂ with an oxide layer of 75% Zr and 25% Ge", "family": "dipole layers between amorphous silica and largely crystalline hafnia", "design": {"dopant": "Zr", "codopant": "Ge", "share": 25}, "added_cations_1e14_per_cm2": {"Ge": 1.81, "Zr": 5.44}, "method": "Learned potentials made this structure. NEP89 quenched the two films, and PET-MAD relaxed them, and then, with every mass set to 25 u, melted the middle of the stack at 5000 K, held it at 3200 K for 4.5 ps, cooled it to 1400 K in 9 ps and then to 100 K, and relaxed it. r²SCAN at 500 eV (PAW, Γ point, dipole correction) then relaxed it for up to 12 steps, towards 0.12 eV/Å. Atoms tagged 0 stayed where the potentials put them, and those tagged 2 moved as one body. The undoped stacks' and crystalline oxides' values were calculated beforehand in the DFT code, with the same PAW files. A threshold shift is the vacuum step of a blank, which is the same stack with a layer of HfO₂, less this stack's.", "check_against_measurements": "This method missed its check: for six elements, differences between mean shifts were 0.32 V off, where 0.25 was allowed and predicting no change gives 0.44. That supports a large change's direction, and not its size. The other quantities are unchecked. No measured shift was compared for Ge. No measured shift was compared for Zr.", "limits": "There is no silicon channel, gate metal or fixed charge, and the layer was put at the interface by hand. The potentials have no explicit long-range electrostatics. PET-MAD's energies favour large dipoles more than r²SCAN's do, so it probably exaggerates differences between layers. The slab's free faces can set its gap. The melt's height is fixed by an assumed volume for each oxide, which the added thickness mostly repeats.", "note": "This is one small glass. Its step scatters from glass to glass by 0.6 to 1.2 V, depending on the layer, so only the mean of many is a prediction. A state's shares are as the DFT code divides it among the atoms, and another division would give other shares.", "zero_of_the_shifts": "The blank only adds HfO₂ to HfO₂, which should shift nothing, yet its vacuum step lies 0.26 ± 0.05 V from that of the stack with no layer, for an unknown cause. So the zero of these shifts is unsure by about that much, and those from the blank were mostly more negative than the measured ones. This layer's mean shift is negative from the blank and positive from the stack with no layer, so the calculation doesn't show which way it moves a threshold.", "threshold_shift_of_all_cells_V": {"mean": -0.097, "standard_error": 0.07, "cells": 127, "mean_from_the_stack_with_no_layer": 0.168}, "r2SCAN": {"vacuum_step_hafnia_less_silica_eV": -0.711, "slab_gap_eV": 3.341, "highest_filled_state_shares": {"Si": 0.0, "O": 0.95, "Hf": 0.05, "Zr": 0.0, "Ge": 0.0}, "lowest_empty_state_shares": {"Si": 0.0, "O": 0.38, "Hf": 0.15, "Zr": 0.43, "Ge": 0.03}, "threshold_shift_V": -1.381, "largest_force_left_eV_per_angstrom": 0.118, "dopants": {"Ge": {"effective_coordination_number": 4.0, "oxygen_bond_angstrom": 1.75, "share_of_its_oxygens_on_Si": 0.38, "share_of_its_oxygens_on_Hf": 0.25}, "Zr": {"effective_coordination_number": 5.42, "oxygen_bond_angstrom": 2.076, "share_of_its_oxygens_on_Si": 0.2, "share_of_its_oxygens_on_Hf": 0.72}}, "Si_O_Si_bridges": 44, "oxygens_on_one_Si": 8, "O_O_bonds": 0}, "structure_from_the_learned_potentials": {"cell_angstrom": [10.5, 10.5, 29.0], "elements": "Si O Si Si Si O O O O Si O O Si O O O O O Si O O Si O O Si Si O Si O Si O O O O Si O O Si O Si O O O Si Si O Si Si Si O Si O O O Si O O O O O O O O Si O O O O O Si O O O Hf Hf Hf Hf Hf Hf O Hf O Hf O O O O O Hf Hf O O O O Hf O O O Hf O O O O O Hf O O O O Hf Hf Hf Hf O O O O O O O O Hf O Hf O O O Hf O O O O Hf O O O O Hf O Hf O O Hf O O O O O Zr O O O Zr Ge O O O O Zr O Zr Zr Ge O Zr O O O", "tags": "111101100011101111100011001001100010010001111001001111000110010000110111121221211111212122211222211112121211212212112211112112211122112222221222111111111111111111111111", "positions_angstrom": [[0.414, 7.881, 11.251], [7.75, 7.574, 12.779], [7.262, 8.777, 11.821], [2.627, 7.852, 9.252], [8.864, 7.868, 6.261], [8.3, 10.052, 11.876], [1.855, 7.408, 10.622], [5.533, 2.681, 6.598], [7.373, 4.471, 5.958], [2.384, 2.802, 8.814], [3.262, 10.303, 12.127], [9.302, 3.852, 10.249], [4.779, 4.822, 11.708], [10.433, 10.126, 8.489], [5.2, 0.253, 10.457], [8.559, 1.066, 9.632], [9.757, 7.872, 10.085], [3.199, 1.593, 9.547], [8.316, 7.496, 9.368], [9.747, 3.645, 5.31], [7.304, 3.575, 8.403], [9.928, 2.061, 5.69], [4.622, 6.198, 12.524], [0.767, 9.337, 11.931], [4.35, 5.27, 8.718], [6.373, 3.944, 7.109], [3.286, 9.345, 9.317], [0.784, 9.171, 7.477], [3.167, 4.187, 8.599], [2.251, 3.925, 12.896], [10.016, 1.669, 11.589], [6.188, 0.344, 5.58], [8.029, 0.079, 7.425], [1.421, 7.861, 8.163], [0.049, 3.058, 10.918], [2.064, 2.247, 7.351], [4.922, 0.519, 7.932], [6.359, 2.44, 12.778], [10.311, 8.581, 6.34], [8.949, 4.845, 6.091], [3.718, 6.763, 8.798], [2.48, 3.022, 14.264], [9.161, 7.136, 15.185], [8.539, 4.504, 8.978], [4.094, 0.27, 9.278], [1.906, 10.106, 6.794], [2.13, 1.106, 6.217], [8.585, 1.003, 11.227], [5.07, 1.144, 6.432], [5.334, 5.141, 7.45], [4.846, 0.016, 12.007], [5.82, 9.277, 12.433], [5.905, 3.938, 12.48], [8.004, 5.92, 9.547], [7.746, 10.481, 5.819], [3.649, 1.097, 5.634], [9.071, 6.394, 5.586], [5.121, 5.003, 10.136], [7.207, 9.774, 16.193], [9.815, 1.931, 7.319], [0.899, 1.515, 5.219], [5.158, 1.364, 12.87], [9.45, 4.824, 7.648], [9.256, 0.728, 8.258], [8.181, 7.773, 7.746], [7.981, 8.925, 5.38], [3.418, 3.9, 11.788], [7.43, 2.02, 11.681], [8.751, 1.072, 5.102], [2.024, 9.632, 12.934], [7.202, 8.303, 10.256], [1.054, 2.941, 9.682], [3.392, 6.759, 18.181], [7.02, 9.202, 23.469], [1.967, 4.737, 15.597], [8.77, 6.617, 22.37], [5.267, 1.366, 22.367], [3.629, 5.527, 19.7], [5.268, 6.615, 22.371], [3.704, 1.395, 17.942], [7.067, 5.399, 19.703], [4.949, 0.369, 15.638], [8.645, 2.52, 18.601], [10.434, 4.398, 15.72], [1.767, 10.496, 23.838], [5.362, 6.368, 20.289], [0.023, 5.209, 21.89], [8.444, 2.484, 16.566], [0.019, 9.204, 23.47], [1.768, 6.616, 22.374], [0.015, 10.458, 21.885], [1.621, 1.173, 20.205], [8.857, 4.598, 18.478], [3.516, 10.453, 21.883], [0.019, 3.952, 23.471], [7.02, 2.479, 22.079], [1.766, 2.802, 23.895], [8.735, 6.414, 20.277], [8.619, 8.716, 17.016], [9.914, 1.575, 14.576], [5.784, 9.212, 18.575], [8.77, 8.053, 23.897], [6.954, 1.271, 18.152], [5.268, 10.494, 23.84], [6.871, 10.402, 19.731], [0.02, 7.734, 22.079], [4.182, 5.031, 15.293], [0.764, 3.875, 19.152], [8.766, 10.495, 23.844], [5.053, 9.113, 16.748], [8.77, 1.366, 22.369], [3.519, 9.202, 23.468], [0.013, 10.452, 19.742], [1.768, 8.056, 23.898], [5.222, 7.397, 15.648], [8.672, 9.484, 18.834], [7.02, 10.452, 21.884], [3.518, 7.728, 22.082], [1.798, 6.342, 20.232], [6.987, 3.42, 19.608], [1.664, 0.12, 14.158], [5.174, 2.646, 18.727], [0.018, 2.486, 22.076], [1.833, 2.292, 18.547], [2.067, 6.692, 15.824], [7.02, 7.729, 22.08], [8.766, 5.244, 23.841], [1.918, 7.861, 17.557], [8.655, 1.163, 20.234], [0.04, 6.678, 17.858], [5.269, 2.802, 23.894], [3.515, 5.201, 21.888], [0.029, 5.579, 19.69], [5.433, 1.249, 20.209], [7.016, 5.203, 21.886], [3.518, 2.479, 22.08], [5.266, 5.243, 23.844], [3.517, 3.95, 23.471], [8.77, 2.803, 23.897], [1.766, 1.368, 22.366], [3.528, 3.536, 19.478], [5.269, 8.053, 23.894], [7.019, 3.95, 23.469], [1.768, 5.245, 23.85], [3.12, 9.187, 16.756], [10.243, 9.597, 16.192], [1.045, 9.041, 18.935], [5.486, 4.898, 18.249], [3.491, 1.823, 15.946], [10.445, 6.922, 12.462], [5.393, 2.778, 16.551], [2.643, 8.297, 13.552], [8.967, 3.325, 14.67], [0.475, 0.479, 15.41], [7.118, 2.338, 14.227], [2.167, 5.391, 13.596], [0.822, 3.707, 12.178], [10.368, 1.454, 18.359], [6.786, 1.34, 16.061], [1.592, 1.273, 16.512], [9.108, 5.69, 16.713], [5.769, 5.469, 16.364], [9.05, 6.617, 13.474], [8.868, 4.886, 13.397], [3.691, 6.806, 14.188], [7.579, 6.904, 17.454], [2.647, 3.531, 16.967], [7.532, 4.756, 15.723]]}, "structure_after_r2SCAN": {"cell_angstrom": [10.5, 10.5, 29.0], "elements": "Si O Si Si Si O O O O Si O O Si O O O O O Si O O Si O O Si Si O Si O Si O O O O Si O O Si O Si O O O Si Si O Si Si Si O Si O O O Si O O O O O O O O Si O O O O O Si O O O Hf Hf Hf Hf Hf Hf O Hf O Hf O O O O O Hf Hf O O O O Hf O O O Hf O O O O O Hf O O O O Hf Hf Hf Hf O O O O O O O O Hf O Hf O O O Hf O O O O Hf O O O O Hf O Hf O O Hf O O O O O Zr O O O Zr Ge O O O O Zr O Zr Zr Ge O Zr O O O", "tags": "111101100011101111100011001001100010010001111001001111000110010000110111121221211111212122211222211112121211212212112211112112211122112222221222111111111111111111111111", "positions_angstrom": [[0.415, 7.95, 11.205], [7.694, 7.641, 12.743], [7.233, 8.847, 11.788], [2.631, 7.854, 9.248], [8.864, 7.868, 6.261], [8.303, 10.093, 11.854], [1.849, 7.413, 10.61], [5.533, 2.681, 6.598], [7.373, 4.471, 5.958], [2.384, 2.802, 8.814], [3.246, 10.468, 12.095], [9.295, 3.871, 10.238], [4.758, 4.891, 11.719], [10.433, 10.126, 8.489], [5.215, 0.307, 10.432], [8.562, 1.098, 9.629], [9.748, 7.892, 10.052], [3.176, 1.584, 9.546], [8.301, 7.513, 9.366], [9.747, 3.645, 5.31], [7.304, 3.575, 8.403], [9.928, 2.061, 5.69], [4.595, 6.264, 12.539], [0.79, 9.441, 11.779], [4.35, 5.27, 8.718], [6.373, 3.944, 7.109], [3.296, 9.346, 9.32], [0.784, 9.171, 7.477], [3.167, 4.187, 8.599], [2.188, 4.062, 12.902], [10.082, 1.68, 11.544], [6.188, 0.344, 5.58], [8.029, 0.079, 7.425], [1.421, 7.861, 8.163], [0.055, 3.1, 10.902], [2.064, 2.247, 7.351], [4.922, 0.519, 7.932], [6.38, 2.523, 12.773], [10.311, 8.581, 6.34], [8.949, 4.845, 6.091], [3.718, 6.763, 8.798], [2.373, 3.194, 14.294], [9.157, 7.318, 15.114], [8.528, 4.522, 8.977], [4.092, 0.277, 9.276], [1.906, 10.106, 6.794], [2.13, 1.106, 6.217], [8.628, 1.045, 11.228], [5.07, 1.144, 6.432], [5.334, 5.141, 7.45], [4.838, 0.106, 11.983], [5.793, 9.351, 12.404], [5.915, 4.004, 12.424], [7.986, 5.937, 9.545], [7.746, 10.481, 5.819], [3.649, 1.097, 5.634], [9.071, 6.394, 5.586], [5.103, 5.039, 10.143], [7.06, 10.063, 16.139], [9.815, 1.931, 7.319], [0.899, 1.515, 5.219], [5.188, 1.444, 12.828], [9.45, 4.824, 7.648], [9.256, 0.728, 8.258], [8.181, 7.773, 7.746], [7.981, 8.925, 5.38], [3.391, 3.986, 11.836], [7.526, 2.087, 11.758], [8.751, 1.072, 5.102], [1.979, 9.782, 12.849], [7.189, 8.349, 10.227], [1.059, 2.996, 9.666], [3.237, 6.962, 18.195], [6.846, 9.371, 23.485], [1.774, 4.971, 15.583], [8.596, 6.787, 22.386], [5.093, 1.535, 22.383], [3.472, 5.746, 19.726], [5.093, 6.784, 22.387], [3.525, 1.671, 17.965], [6.901, 5.556, 19.766], [4.789, 0.652, 15.684], [8.63, 2.794, 18.631], [10.278, 4.632, 15.726], [1.592, 10.666, 23.854], [5.203, 6.572, 20.318], [-0.152, 5.378, 21.907], [8.339, 2.72, 16.604], [-0.155, 9.373, 23.486], [1.593, 6.785, 22.39], [-0.159, 10.627, 21.902], [1.428, 1.343, 20.185], [8.559, 4.905, 18.437], [3.342, 10.622, 21.899], [-0.155, 4.121, 23.488], [6.845, 2.648, 22.096], [1.592, 2.972, 23.911], [8.584, 6.599, 20.289], [8.482, 9.048, 16.977], [9.85, 1.827, 14.546], [5.633, 9.482, 18.519], [8.596, 8.222, 23.913], [6.818, 1.52, 18.179], [5.093, 10.663, 23.856], [6.711, 10.647, 19.723], [-0.155, 7.904, 22.096], [4.023, 5.182, 15.308], [0.176, 3.818, 19.184], [8.592, 10.664, 23.86], [4.916, 9.331, 16.699], [8.595, 1.536, 22.385], [3.345, 9.371, 23.484], [-0.174, 10.598, 19.743], [1.594, 8.225, 23.914], [5.066, 7.562, 15.639], [8.491, 9.72, 18.826], [6.846, 10.621, 21.9], [3.343, 7.897, 22.098], [1.598, 6.422, 20.233], [6.86, 3.599, 19.651], [1.503, 0.265, 14.026], [5.004, 2.876, 18.785], [-0.156, 2.655, 22.093], [1.596, 2.421, 18.513], [1.96, 6.915, 15.764], [6.845, 7.898, 22.096], [8.591, 5.413, 23.857], [1.782, 8.039, 17.524], [8.524, 1.381, 20.238], [0.015, 6.708, 17.856], [5.094, 2.971, 23.91], [3.34, 5.37, 21.904], [-0.185, 5.703, 19.685], [5.252, 1.454, 20.221], [6.842, 5.372, 21.902], [3.343, 2.648, 22.096], [5.092, 5.413, 23.86], [3.343, 4.12, 23.487], [8.596, 2.972, 23.913], [1.591, 1.537, 22.382], [3.315, 3.777, 19.468], [5.094, 8.222, 23.91], [6.844, 4.119, 23.485], [1.594, 5.414, 23.866], [2.997, 9.379, 16.766], [10.124, 9.81, 16.091], [0.806, 9.181, 18.869], [5.353, 5.124, 18.293], [3.375, 2.132, 15.972], [10.441, 7.07, 12.464], [5.245, 3.079, 16.608], [2.626, 8.468, 13.486], [8.854, 3.536, 14.7], [0.393, 0.674, 15.322], [7.026, 2.51, 14.271], [2.077, 5.545, 13.563], [0.788, 3.809, 12.148], [10.207, 1.487, 18.262], [6.641, 1.605, 16.137], [1.511, 1.424, 16.453], [8.954, 5.978, 16.693], [5.609, 5.611, 16.371], [9.031, 6.756, 13.444], [8.83, 5.03, 13.362], [3.608, 6.949, 14.156], [7.511, 7.28, 17.318], [2.347, 3.784, 17.013], [7.393, 4.993, 15.705]]}, "run_times": ["melt and quench of 2 cells with the learned potential PET-MAD, 64 runs (168 atoms): 2,061 to 4,903 s each on 4 vCPUs (AMD EPYC, Intel Xeon).", "r²SCAN relaxation, 128 runs (168 atoms): 101 to 600 s each on 16 vCPUs (AMD EPYC, Intel Xeon).", "HSE06 single point, 4 runs (168 atoms): 434 to 776 s each on 16 vCPUs (AMD EPYC, Intel Xeon)."]}